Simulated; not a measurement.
{"formula": "YCoIrSi2", "space_group": "I-4m2", "property": "electric field gradients and quadrupole couplings", "method": {"name": "r²SCAN", "program": "dft", "known_error": "These runs use's own PAW data, which differ from the ground state's."}, "notes": ["The gradients are for atoms at rest. Vzz is the tensor's principal value of largest size. A coupling is the size of eQVzz/h, for the isotope's tabulated quadrupole moment Q (Stone, IAEA, INDC(NDS)-0833, 2021).", "Spin–orbit coupling is left out, which can move the gradients at and beside Ir. In our tests it moved some heavy elements' by next to nothing, and Bi's in Bi₂Se₃ by over half."], "caution": "Some of these results are doubtful; see the notes after them.", "values": {"sites": {"Y": {"Vzz_1e21_V_per_m2": -3.25, "asymmetry": 0.0}, "Co": {"Vzz_1e21_V_per_m2": -4.22, "asymmetry": 0.0, "isotope": "59Co", "quadrupole_coupling_size_MHz": 42.9, "highest_NQR_line_MHz": 9.19}, "Ir": {"Vzz_1e21_V_per_m2": -3.36, "asymmetry": 0.0, "Vzz_axis": "along c", "isotope": "191Ir", "quadrupole_coupling_size_MHz": 66.4, "highest_NQR_line_MHz": 33.2}, "Si": {"Vzz_1e21_V_per_m2": -1.31, "asymmetry": 0.89}}}, "structure": {"cell": {"a": 3.956, "c": 9.908}, "sites": [["Y", "2a", 0, 0, 0], ["Co", "2c", 0, 0.5, 0.25], ["Ir", "2d", 0, 0.5, 0.75], ["Si", "4e", 0, 0, 0.3755]], "relaxed_in": "r²SCAN", "starting_structure": "a calculated one from the Open Quantum Materials Database"}, "ground_state": {"method": "r²SCAN", "program": "dft", "energy_above_hull_meV_per_atom": 0, "magnetic_order": "none"}, "notes_on_the_results": {"notes": ["By Löwdin's projections in the DFT code, Ir's d orbitals hold 8.11 electrons, and dxy + dx²−y² − (dxz + dyz)/2 − dz² is −0.09, with z along the axis of Vzz. These counts move charge from anions to cations, so they compare only between sites with like neighbours, and to about 0.03 electron. A positive imbalance makes Vzz more positive, but uneven p orbitals, which aren't counted, often outweigh it.", "The gradient at Ir is less sure than the known error says.", "At Y, Co and Si, a coarser mesh of k-points may change the gradient by up to a quarter, or by 0.04 × 10²¹ V/m² where it is small.", "Where the asymmetry is near 1, Vzz's sign and axis say little."]}, "run_times": {"this_property": ["r²SCAN single point with electric field gradients (5 atoms, 5,400 k-points): 69 s on 4 vCPUs (Intel Xeon).", "r²SCAN single point with electric field gradients on a coarser k-mesh as a check (5 atoms, 3,087 k-points): 31 s on 4 vCPUs (Intel Xeon).", "r²SCAN single point (5 atoms, 1,125 k-points): 12 s on 4 vCPUs (AMD EPYC).", "Together these used 7.5 vCPU-minutes."]}}